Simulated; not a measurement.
{"material": "amorphous SiO₂/largely crystalline HfO₂ with an oxide layer of 50% Mo and 50% Ta", "family": "dipole layers between amorphous silica and largely crystalline hafnia", "design": {"dopant": "Mo", "codopant": "Ta", "share": 50}, "added_cations_1e14_per_cm2": {"Mo": 3.63, "Ta": 3.63}, "method": "Learned potentials made this structure. NEP89 quenched the two films, and PET-MAD relaxed them, and then, with every mass set to 25 u, melted the middle of the stack at 5000 K, held it at 3200 K for 4.5 ps, cooled it to 1400 K in 9 ps and then to 100 K, and relaxed it. r²SCAN at 500 eV (PAW, Γ point, dipole correction) then relaxed it for up to 12 steps, towards 0.12 eV/Å. Atoms tagged 0 stayed where the potentials put them, and those tagged 2 moved as one body. The undoped stacks' and crystalline oxides' values were calculated beforehand in the DFT code, with the same PAW files. A threshold shift is the vacuum step of a blank, which is the same stack with a layer of HfO₂, less this stack's.", "check_against_measurements": "This method missed its check: for six elements, differences between mean shifts were 0.32 V off, where 0.25 was allowed and predicting no change gives 0.44. That supports a large change's direction, and not its size. The other quantities are unchecked. No measured shift was compared for Mo.", "limits": "There is no silicon channel, gate metal or fixed charge, and the layer was put at the interface by hand. The potentials have no explicit long-range electrostatics. PET-MAD's energies favour large dipoles more than r²SCAN's do, so it probably exaggerates differences between layers. The slab's free faces can set its gap. The melt's height is fixed by an assumed volume for each oxide, which the added thickness mostly repeats.", "note": "This is one small glass. Its step scatters from glass to glass by 0.6 to 1.2 V, depending on the layer, so only the mean of many is a prediction. A state's shares are as the DFT code divides it among the atoms, and another division would give other shares.", "zero_of_the_shifts": "The blank only adds HfO₂ to HfO₂, which should shift nothing, yet its vacuum step lies 0.26 ± 0.05 V from that of the stack with no layer, for an unknown cause. So the zero of these shifts is unsure by about that much, and those from the blank were mostly more negative than the measured ones.", "threshold_shift_of_all_cells_V": {"mean": -0.344, "standard_error": 0.074, "cells": 125, "mean_from_the_stack_with_no_layer": -0.078}, "r2SCAN": {"vacuum_step_hafnia_less_silica_eV": -0.722, "slab_gap_eV": 1.441, "highest_filled_state_shares": {"O": 0.95, "Si": 0.0, "Hf": 0.05, "Mo": 0.0, "Ta": 0.0}, "lowest_empty_state_shares": {"O": 0.37, "Si": 0.02, "Hf": 0.0, "Mo": 0.6, "Ta": 0.01}, "threshold_shift_V": -0.229, "largest_force_left_eV_per_angstrom": 0.053, "dopants": {"Mo": {"effective_coordination_number": 4.2, "oxygen_bond_angstrom": 1.811, "share_of_its_oxygens_on_Si": 0.18, "share_of_its_oxygens_on_Hf": 0.29}, "Ta": {"effective_coordination_number": 5.15, "oxygen_bond_angstrom": 1.95, "share_of_its_oxygens_on_Si": 0.19, "share_of_its_oxygens_on_Hf": 0.52}}, "Si_O_Si_bridges": 44, "oxygens_on_one_Si": 8, "O_O_bonds": 0}, "structure_from_the_learned_potentials": {"cell_angstrom": [10.5, 10.5, 30.0], "elements": "O O O O Si O O Si O O O Si O O Si O O Si O O O O O O O O O O Si O Si O Si O O Si O Si O O O O Si O Si O O Si O O Si Si Si O O Si O O O O O Si Si O Si Si O Si Si Si O O O O O O O O O O Hf Hf Hf Hf Hf O Hf O O Hf Hf O O O O O O O O Hf O O O Hf Hf O Hf O O Hf Hf O Hf O O Hf O O O O O O Hf O O Hf Hf Hf O O Hf Hf Hf O Hf O O O O O O O O O O O O O O O O Mo Ta O O O O Mo Mo Ta O O O O O O Mo Ta O O O O Ta O", "tags": "010000101011000010001100101101100111011101101010101010001111111000110110212121212221211122121222221122121221111222212111122112112111222211111221111111111111111111111111111111", "positions_angstrom": [[1.927, 1.31, 7.599], [10.26, 8.131, 9.81], [3.949, 4.829, 5.828], [0.362, 1.265, 5.478], [1.901, 1.433, 5.966], [4.692, 8.739, 5.344], [8.214, 5.474, 12.106], [2.369, 4.428, 5.958], [0.84, 2.049, 12.227], [0.579, 6.617, 7.402], [2.293, 6.642, 11.2], [7.224, 5.998, 10.974], [9.398, 4.539, 7.179], [5.057, 4.369, 8.028], [8.849, 8.543, 6.024], [2.846, 0.21, 5.452], [1.555, 9.05, 11.635], [0.757, 1.27, 8.715], [10.086, 7.746, 5.302], [2.122, 8.178, 5.823], [9.554, 9.698, 11.711], [9.248, 2.093, 13.993], [7.41, 8.107, 5.391], [7.438, 3.297, 8.404], [8.584, 10.072, 14.286], [5.612, 6.641, 6.637], [5.166, 8.068, 9.631], [4.085, 8.528, 11.928], [5.364, 5.053, 6.598], [2.132, 4.108, 11.129], [4.478, 1.302, 10.408], [6.166, 9.104, 7.462], [8.04, 3.655, 6.927], [2.916, 1.663, 10.496], [0.36, 5.296, 9.556], [8.754, 8.207, 9.192], [9.86, 1.13, 7.911], [0.301, 9.363, 10.714], [5.335, 2.553, 9.923], [0.68, 2.574, 9.641], [2.357, 2.89, 5.404], [8.082, 9.648, 9.669], [9.416, 5.746, 13.153], [6.804, 4.389, 6.116], [1.65, 2.588, 10.944], [1.598, 4.3, 7.413], [6.661, 9.188, 11.71], [5.981, 8.136, 6.154], [7.8, 0.917, 12.061], [1.528, 5.65, 5.203], [8.003, 9.999, 11.276], [9.491, 1.085, 6.324], [6.07, 3.74, 9.141], [8.904, 10.156, 5.872], [3.611, 9.394, 7.65], [0.962, 7.053, 5.884], [4.768, 0.954, 12.011], [0.241, 5.521, 12.249], [7.924, 6.972, 9.852], [0.812, 0.006, 9.706], [6.526, 4.777, 10.243], [8.051, 0.979, 13.691], [5.48, 8.171, 11.238], [8.875, 8.168, 7.598], [4.966, 9.235, 8.541], [0.256, 5.11, 7.917], [5.998, 6.739, 11.719], [1.208, 5.436, 10.968], [3.306, 9.262, 6.05], [2.596, 7.941, 12.127], [4.919, 0.08, 9.474], [8.444, 2.309, 6.104], [2.567, 6.568, 24.735], [3.33, 5.149, 15.041], [2.563, 1.318, 24.738], [5.086, 3.43, 12.926], [6.065, 9.008, 24.794], [9.774, 3.071, 17.7], [4.312, 1.358, 22.784], [0.634, 8.774, 15.335], [9.565, 5.196, 23.263], [4.315, 2.611, 24.368], [0.816, 7.86, 24.365], [5.721, 3.87, 19.558], [7.814, 7.86, 24.365], [0.753, 8.259, 18.651], [6.498, 9.519, 19.414], [6.194, 0.121, 21.101], [7.814, 1.36, 22.783], [0.815, 2.61, 24.366], [0.609, 1.353, 20.718], [2.566, 9.008, 24.797], [7.866, 0.598, 18.992], [0.816, 4.082, 22.977], [0.811, 1.359, 22.782], [2.565, 3.759, 24.795], [9.564, 6.564, 24.736], [7.812, 6.61, 22.781], [3.116, 8.067, 19.949], [9.638, 0.833, 17.558], [6.063, 6.567, 24.735], [9.565, 3.756, 24.789], [2.725, 5.371, 21.082], [2.567, 10.446, 23.268], [6.301, 2.054, 16.517], [6.065, 1.318, 24.738], [6.065, 5.197, 23.264], [9.331, 4.819, 14.444], [8.343, 8.405, 19.631], [7.81, 6.642, 20.661], [2.393, 9.556, 18.93], [7.814, 9.333, 22.978], [6.065, 10.447, 23.268], [9.566, 9.004, 24.789], [6.066, 3.758, 24.792], [7.848, 1.75, 20.694], [4.313, 6.608, 22.778], [6.143, 5.424, 21.023], [2.505, 0.336, 20.94], [7.722, 3.59, 19.492], [4.554, 2.596, 15.539], [4.315, 4.081, 22.978], [4.314, 7.859, 24.365], [2.475, 7.86, 13.766], [6.523, 1.437, 14.249], [7.815, 2.611, 24.366], [4.329, 6.75, 20.655], [9.041, 3.399, 15.808], [4.315, 9.331, 22.979], [6.058, 8.062, 17.927], [9.758, 4.251, 19.46], [4.399, 1.238, 20.622], [9.566, 10.446, 23.266], [0.819, 9.333, 22.979], [2.565, 5.196, 23.265], [7.814, 4.083, 22.976], [4.312, 5.405, 19.073], [8.713, 6.062, 18.857], [5.885, 10.392, 16.509], [9.506, 0.253, 21.182], [5.974, 2.578, 21.053], [9.565, 1.314, 24.738], [0.814, 6.607, 22.781], [1.19, 3.154, 19.867], [0.926, 5.402, 18.812], [9.439, 7.001, 16.455], [2.858, 2.275, 13.925], [2.623, 9.552, 16.841], [4.459, 10.304, 19.147], [9.092, 9.373, 17.14], [8.211, 1.482, 16.302], [5.816, 8.644, 16.258], [9.348, 8.452, 15.142], [9.379, 7.308, 13.644], [2.756, 3.797, 17.371], [0.276, 1.139, 15.937], [4.298, 8.027, 15.61], [4.718, 1.946, 13.57], [2.602, 9.273, 15.029], [0.8, 1.685, 14.141], [7.191, 3.802, 16.177], [9.37, 5.433, 21.167], [7.169, 8.079, 15.304], [1.533, 0.004, 13.961], [6.033, 7.923, 20.607], [3.732, 2.981, 19.941], [2.895, 3.647, 15.617], [2.452, 4.501, 19.39], [3.88, 10.35, 14.521], [9.583, 2.732, 20.869], [1.094, 3.421, 15.106], [5.591, 2.361, 18.269], [9.566, 7.738, 18.189], [0.759, 0.461, 18.868]]}, "structure_after_r2SCAN": {"cell_angstrom": [10.5, 10.5, 30.0], "elements": "O O O O Si O O Si O O O Si O O Si O O Si O O O O O O O O O O Si O Si O Si O O Si O Si O O O O Si O Si O O Si O O Si Si Si O O Si O O O O O Si Si O Si Si O Si Si Si O O O O O O O O O O Hf Hf Hf Hf Hf O Hf O O Hf Hf O O O O O O O O Hf O O O Hf Hf O Hf O O Hf Hf O Hf O O Hf O O O O O O Hf O O Hf Hf Hf O O Hf Hf Hf O Hf O O O O O O O O O O O O O O O O Mo Ta O O O O Mo Mo Ta O O O O O O Mo Ta O O O O Ta O", "tags": "010000101011000010001100101101100111011101101010101010001111111000110110212121212221211122121222221122121221111222212111122112112111222211111221111111111111111111111111111111", "positions_angstrom": [[1.927, 1.31, 7.599], [10.268, 8.144, 9.801], [3.949, 4.829, 5.828], [0.362, 1.265, 5.478], [1.901, 1.433, 5.966], [4.692, 8.739, 5.344], [8.272, 5.481, 12.049], [2.369, 4.428, 5.958], [0.847, 2.097, 12.153], [0.579, 6.617, 7.402], [2.345, 6.67, 11.154], [7.245, 6.02, 10.962], [9.398, 4.539, 7.179], [5.057, 4.369, 8.028], [8.849, 8.543, 6.024], [2.846, 0.21, 5.452], [1.571, 9.053, 11.614], [0.757, 1.27, 8.715], [10.086, 7.746, 5.302], [2.122, 8.178, 5.823], [9.569, 9.727, 11.683], [9.272, 2.17, 13.899], [7.41, 8.107, 5.391], [7.438, 3.297, 8.404], [8.602, 10.141, 14.202], [5.612, 6.641, 6.637], [5.181, 8.071, 9.628], [4.115, 8.563, 11.903], [5.364, 5.053, 6.598], [2.177, 4.138, 11.071], [4.486, 1.315, 10.373], [6.166, 9.104, 7.462], [8.04, 3.655, 6.927], [2.929, 1.691, 10.436], [0.371, 5.313, 9.549], [8.762, 8.227, 9.187], [9.86, 1.13, 7.911], [0.318, 9.374, 10.702], [5.367, 2.558, 9.923], [0.682, 2.598, 9.601], [2.357, 2.89, 5.404], [8.102, 9.676, 9.639], [9.464, 5.801, 13.098], [6.804, 4.389, 6.116], [1.672, 2.627, 10.886], [1.598, 4.3, 7.413], [6.683, 9.232, 11.68], [5.981, 8.136, 6.154], [7.826, 0.976, 11.985], [1.528, 5.65, 5.203], [8.024, 10.04, 11.241], [9.491, 1.085, 6.324], [6.078, 3.757, 9.142], [8.904, 10.156, 5.872], [3.611, 9.394, 7.65], [0.962, 7.053, 5.884], [4.767, 0.959, 11.974], [0.306, 5.56, 12.226], [7.923, 6.999, 9.834], [0.84, 0.012, 9.698], [6.52, 4.815, 10.228], [8.083, 1.053, 13.616], [5.514, 8.195, 11.232], [8.875, 8.168, 7.598], [4.966, 9.235, 8.541], [0.256, 5.11, 7.917], [6.046, 6.776, 11.736], [1.254, 5.469, 10.936], [3.306, 9.262, 6.05], [2.632, 7.962, 12.097], [4.932, 0.091, 9.45], [8.444, 2.309, 6.104], [2.633, 6.644, 24.614], [3.397, 5.192, 14.906], [2.629, 1.395, 24.617], [5.11, 3.447, 12.809], [6.131, 9.084, 24.673], [9.806, 3.12, 17.611], [4.378, 1.434, 22.663], [0.672, 8.856, 15.229], [9.632, 5.273, 23.143], [4.381, 2.687, 24.247], [0.882, 7.936, 24.245], [5.776, 3.951, 19.456], [7.88, 7.937, 24.245], [0.8, 8.358, 18.565], [6.543, 9.596, 19.293], [6.265, 0.201, 20.971], [7.88, 1.437, 22.662], [0.881, 2.686, 24.246], [0.669, 1.44, 20.609], [2.632, 9.084, 24.677], [7.922, 0.681, 18.867], [0.883, 4.158, 22.857], [0.877, 1.435, 22.661], [2.632, 3.836, 24.675], [9.63, 6.641, 24.615], [7.878, 6.686, 22.66], [3.19, 8.147, 19.822], [9.665, 0.896, 17.48], [6.129, 6.643, 24.615], [9.631, 3.832, 24.668], [2.78, 5.464, 20.963], [2.634, 10.523, 23.148], [6.334, 2.102, 16.44], [6.131, 1.394, 24.617], [6.131, 5.273, 23.144], [9.386, 4.893, 14.395], [8.401, 8.483, 19.507], [7.867, 6.734, 20.556], [2.446, 9.648, 18.846], [7.881, 9.41, 22.857], [6.131, 10.523, 23.147], [9.632, 9.081, 24.668], [6.132, 3.835, 24.672], [7.905, 1.827, 20.586], [4.379, 6.684, 22.658], [6.208, 5.509, 20.904], [2.57, 0.41, 20.803], [7.774, 3.654, 19.383], [4.592, 2.655, 15.45], [4.381, 4.157, 22.858], [4.381, 7.935, 24.245], [2.514, 7.894, 13.726], [6.547, 1.505, 14.159], [7.882, 2.687, 24.246], [4.394, 6.828, 20.541], [9.062, 3.461, 15.733], [4.381, 9.408, 22.858], [6.131, 8.113, 17.811], [9.806, 4.329, 19.363], [4.464, 1.327, 20.499], [9.633, 10.522, 23.145], [0.885, 9.409, 22.858], [2.632, 5.272, 23.145], [7.881, 4.159, 22.856], [4.374, 5.495, 18.962], [8.755, 6.131, 18.749], [5.933, 10.445, 16.4], [9.572, 0.334, 21.052], [6.03, 2.659, 20.943], [9.632, 1.39, 24.618], [0.88, 6.684, 22.66], [1.246, 3.256, 19.776], [0.974, 5.488, 18.668], [9.496, 7.066, 16.342], [2.898, 2.341, 13.84], [2.65, 9.654, 16.754], [4.526, 10.379, 19.026], [9.135, 9.432, 17.032], [8.247, 1.541, 16.196], [5.861, 8.693, 16.151], [9.378, 8.52, 15.052], [9.414, 7.373, 13.546], [2.832, 3.901, 17.271], [0.295, 1.209, 15.838], [4.322, 8.088, 15.547], [4.744, 1.981, 13.497], [2.621, 9.342, 14.955], [0.836, 1.755, 14.067], [7.211, 3.855, 16.082], [9.43, 5.514, 21.045], [7.207, 8.117, 15.189], [1.571, 0.076, 13.876], [6.086, 8.012, 20.484], [3.787, 3.073, 19.842], [2.943, 3.714, 15.523], [2.501, 4.597, 19.277], [3.905, 10.422, 14.441], [9.641, 2.805, 20.757], [1.146, 3.485, 15.047], [5.634, 2.418, 18.183], [9.629, 7.799, 18.089], [0.81, 0.567, 18.749]]}, "run_times": ["melt and quench of 2 cells with the learned potential PET-MAD, 64 runs (174 atoms): 3,138 to 5,772 s each on 4 vCPUs (AMD EPYC, Intel Xeon).", "r²SCAN relaxation, 128 runs (174 atoms): 139 to 947 s each on 16 vCPUs (AMD EPYC, Intel Xeon).", "HSE06 single point, 4 runs (174 atoms): 534 to 1,585 s each on 16 vCPUs (AMD EPYC, Intel Xeon)."]}